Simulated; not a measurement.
{"formula": "W2TeSe3", "space_group": "P3m1", "property": "spin–orbit splittings at the band edges", "method": {"name": "r²SCAN with spin–orbit coupling", "program": "dft", "known_error": "In our tests on 11 semiconductors with no atom heavier than tellurium, r²SCAN's split-off energies were typically 5% under the measured ones (in Carrier and Wei, arXiv:cond-mat/0403409), while its gaps are usually too narrow, and its spin splittings have had only one test against measurement (Sakano et al., arXiv:1205.3005)."}, "notes": ["The bands, and so the gap, were made self-consistent with spin–orbit coupling, with no atom moved.", "The remaining notes are on the crystal's structure and ground state.", "Without spin–orbit coupling, a narrow gap in r²SCAN+rVV10 of a compound of Sb, Te, Hg or Tl can be too wide as well as too narrow."], "caution": "The crystal's structure or ground state is in some doubt; see the notes after the results.", "values": {"r²SCAN_gap_without_the_coupling_eV": 0.96, "r²SCAN_gap_with_the_coupling_eV": 0.86, "valence_top_at": "Γ", "conduction_bottom_at": "K", "valence_spin_splitting_meV": 0, "valence_spin_splitting_coefficient_α_eV_Å": 0.11, "conduction_spin_splitting_meV": 31}, "structure": {"cell": {"a": 3.356, "c": 13.418}, "sites": [["W", "1a", 0, 0, 0], ["W", "1b", "1/3", "2/3", 0.4844], ["Te", "1a", 0, 0, 0.6248], ["Se", "1a", 0, 0, 0.3627], ["Se", "1b", "1/3", "2/3", 0.1227], ["Se", "1b", "1/3", "2/3", 0.8774]], "relaxed_in": "r²SCAN+rVV10", "starting_structure": "a calculated one from the Alexandria database"}, "ground_state": {"method": "r²SCAN+rVV10", "program": "dft", "energy_above_hull_meV_per_atom": 32, "magnetic_order": "none"}, "notes_on_the_results": {"notes": ["Without the coupling, neither edge is a threefold level that lies clear of the other bands, so no split-off energy is given.", "Spins at the valence edge: the band's two branches lie within 1 meV of each other. Near Γ they part by 2αk, with a linear coefficient α of 0.11 eV Å across [0 0 1] and next to nothing along it. The spins circle round the point at right angles to k, in Rashba's pattern. Their component along any one axis makes up at most 50% of their squared length, with each direction of k weighted by its splitting squared. Rashba's pattern makes up 100% of the spins' squared length, with the same weights.", "Spins at the conduction edge: the band's two branches lie 31 meV apart, with their spins along [0 0 1]. The edge is a valley away from the k-points at which time reversal makes them meet, so it has no linear coefficient.", "The remaining notes are on the crystal's structure and ground state.", "Learned potentials relaxed some other structures of this formula and put them higher, and DFT didn't calculate them, so one may still be lower."]}, "run_times": {"this_property": ["r²SCAN single point, 2 runs (6 atoms): 8 s (98 k-points) and 10 s (363 k-points) on 4 vCPUs (AMD EPYC).", "r²SCAN single point with band energies, 2 runs (6 atoms, 98 k-points): 7 s (bands at 8 k-points) and 12 s (bands at 69 k-points) on 4 vCPUs (AMD EPYC).", "r²SCAN+SOC single point with band energies (6 atoms, 98 k-points, with a search for the band edges over many further k-points): 13 s on 16 vCPUs (AMD EPYC).", "Together these used 5.9 vCPU-minutes."]}}